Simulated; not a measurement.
{"formula": "Sr2In6Sn", "space_group": "P-3m1", "property": "relaxed structure and formation energy", "method": {"name": "r²SCAN", "program": "dft", "known_error": "On alloys and other crystals with few anions or none in our tests, it missed measured formation enthalpies by 0.05 eV per atom and volumes by 1.5% on average. Its competing phases and elements may have used any of our builds. Put on one zero, their energies agreed within 0.13 meV per atom in nine of ten, but about one magnetic run in fifty ended in another state."}, "notes": ["A learned potential took the relaxation's first steps, and DFT finished it. No distortion of lower symmetry was looked for, except any that an order of spins or orbitals brings, so the crystal may be unstable against one.", "The values with spin–orbit coupling rest on a further run, with no atom moved. All the others leave it out.", "The hull is built from a list of measured and predicted phases of these elements, in the same method. Most of those were relaxed by a learned potential and then loosely by DFT, which in a few left the potential's cell as it was.", "The states at the Fermi level are averaged over about 0.1 eV.", "The formation energy is relative to fcc Sr (ferromagnetic in r²SCAN, unlike the real metal; the moments lower that metal by about 8 meV per Sr atom), tetragonal In and grey Sn.", "Our list of phases has no other structure of this formula, so none was compared.", "r²SCAN puts grey tin, the reference for Sn, about 0.1 eV per atom too far below white tin, the metal (against the real difference in Mehl et al., arXiv:2010.07168). So a metal's formation energy can be about 0.1 eV too high for each Sn atom, as our fit to measured intermetallics also finds, with a wide scatter. That changes its energy above the hull only where elemental Sn is a competing phase."], "values": {"formation_energy_eV_per_atom": -0.401, "energy_above_hull_meV_per_atom": 41, "cohesive_energy_eV_per_atom": 2.76, "band_gap_eV": 0.0, "states_at_fermi_level_per_eV_per_atom": 0.4, "unenhanced_sommerfeld_coefficient_mJ_per_K2_per_mol_of_atoms": 0.95, "density_g_per_cm3": 6.31, "volume_Å3_per_atom": 28.75, "magnetic_order": "none", "formation_energy_with_spin_orbit_eV_per_atom": -0.404, "band_gap_with_spin_orbit_eV": 0.0, "states_at_fermi_level_with_spin_orbit_per_eV_per_atom": 0.41, "dimensions_of_bonding": 3, "is_polar": false, "nearest_neighbours_Å": {"In–In": 3.02, "In–Sn": 3.05, "Sr–In": 3.61}, "neighbours": {"Sr": "12 In (9 at 3.61 and 3 at 3.88 Å), 3 Sn at 4.00 Å and 3 Sr at 4.31 Å", "In": "6 In (2 at 3.02, 2 at 3.09 and 2 at 3.64 Å), 1 Sn at 3.05 Å and 4 Sr (3 at 3.61 and 1 at 3.88 Å)", "Sn": "6 In at 3.05 Å and 6 Sr at 4.00 Å [icosahedron]"}, "lowest_mixture_of_other_formulas": [{"formula": "SrIn4", "space_group": "I4/mmm", "share_of_atoms": 0.741, "formation_energy_eV_per_atom": -0.407, "structure_is_from": "the Materials Project"}, {"formula": "SrInSn", "space_group": "P6_3/mmc", "share_of_atoms": 0.222, "formation_energy_eV_per_atom": -0.633, "structure_is_by_analogy": true}, {"formula": "Sn", "share_of_atoms": 0.037}], "energy_above_that_mixture_meV_per_atom": 41}, "structure": {"cell": {"a": 6.737, "c": 6.583}, "sites": [["Sr", "2d", "1/3", "2/3", 0.1406], ["In", "6i", 0.1802, 0.8198, 0.6646], ["Sn", "1a", 0, 0, 0]], "relaxed_in": "r²SCAN", "before_relaxation": {"source": "a calculated one from the Alexandria database", "space_group": "P-3m1", "cell": {"a": 6.777, "c": 6.694}, "sites": [["Sr", "2d", "1/3", "2/3", 0.1383], ["In", "6i", 0.1792, 0.8208, 0.6652], ["Sn", "1a", 0, 0, 0]]}}, "notes_on_the_results": {"notes": ["The relaxed crystal is itself among the listed phases, one from Alexandria.", "No moments survive from a start with parallel spins."]}, "run_times": {"relaxation_and_ground_state": ["The learned potential PET-MAD, first guess at the structure, which DFT may not use (9 atoms): 13 s on 4 vCPUs (AMD EPYC).", "r²SCAN single point, 4 runs (9 atoms): from 9 s (144 k-points, light settings) to 24 s (486 k-points) on 4 vCPUs (AMD EPYC), summing to 60 s.", "r²SCAN relaxation, 2 runs (9 atoms): 8 s (180 k-points, 5 steps) and 12 s (486 k-points, 4 steps) on 16 vCPUs (AMD EPYC).", "r²SCAN single point with band energies (9 atoms, 180 k-points, bands at 114 k-points): 13 s on 16 vCPUs (AMD EPYC).", "r²SCAN single point with density of states (9 atoms, 5×5×5 k-mesh, 10×10×10 k-mesh for the density of states): 9 s on 16 vCPUs (AMD EPYC).", "r²SCAN+SOC single point with density of states (9 atoms, 5×5×5 k-mesh, 10×10×10 k-mesh for the density of states): 29 s on 16 vCPUs (AMD EPYC).", "Together these used 24 vCPU-minutes."]}}